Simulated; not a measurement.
{"formula": "C20H6F10N2", "space_group": "P-1", "property": "orbital make-up of the electronic states", "method": {"name": "r²SCAN+rVV10, with Löwdin's projections of the states", "program": "our DFT code", "known_error": "In our tests on 61 crystals, our DFT code and VASP agreed within 0.05 eV on a centre and 1 point on a share nine times in ten, but another choice of orbitals often changes a share by 10 to 60% of itself, and typically moves a centre by 0.1 eV, or by 0.3 for an early metal's d and 0.7 for a metal's p."}, "notes": ["Our DFT code projects the states on free atoms' orbitals, made orthogonal by Löwdin's method, and our own script averages over energy, so counts and shares are approximate.", "A shell's centre is the mean energy of the middle 80% of its filled states, over all its element's atoms, and its marks are the means around their 10% and 90% points. Its count includes its share of the bonds, so a formally empty shell has one too.", "Energies are from the valence-band top, and states are counted down to −12 eV. A shell may have gaps between its marks, so its centre is a mean and needn't be a level. Weight in a distant band can pull a mark far out, and the centre too.", "The shares of the highest filled and the lowest empty state are means over any states that are degenerate with them. Those within 0.3 eV can differ, since a flatter band nearby can outweigh that state.", "The rest of the states lies in shells that aren't named, such as most elements' outer s, or in no orbital, as between the atoms."], "caution": "Some of these results are doubtful; see the notes after them.", "values": {"filled_shells": {"C 2p": {"electrons_per_atom": 2.4, "centre_eV": -5.73, "lower_mark_eV": -10.2, "upper_mark_eV": -1.1}, "H 1s": {"electrons_per_atom": 0.7, "centre_eV": -6.09, "lower_mark_eV": -10.0, "upper_mark_eV": -2.3}, "N 2p": {"electrons_per_atom": 3.5, "centre_eV": -3.58, "lower_mark_eV": -8.7, "upper_mark_eV": -0.9}, "F 2p": {"electrons_per_atom": 5.2, "centre_eV": -6.78, "lower_mark_eV": -9.9, "upper_mark_eV": -4.0}}, "shares_within_0.3_eV_of_the_valence_band_top_percent": {"C 2p": 80, "N 2p": 13, "F 2p": 4, "H 1s": 1, "the rest": 2}, "shares_within_0.3_eV_of_the_conduction_band_bottom_percent": {"C 2p": 80, "N 2p": 13, "F 2p": 4, "the rest": 3}, "shares_of_the_highest_filled_state_percent": {"C 2p": 81, "N 2p": 12, "F 2p": 4, "the rest": 2}, "shares_of_the_lowest_empty_state_percent": {"C 2p": 80, "N 2p": 13, "F 2p": 5, "the rest": 3}}, "structure": {"cell": {"a": 5.735, "b": 7.78, "c": 9.871, "alpha": 111.59, "beta": 99.53, "gamma": 96.3}, "sites": [["C", "2i", 0.0423, 0.3582, 0.2042], ["C", "2i", 0.1847, 0.6939, 0.2379], ["C", "2i", 0.2238, 0.5277, 0.255], ["C", "2i", 0.2661, 0.0061, 0.9368], ["C", "2i", 0.3221, 0.8357, 0.9388], ["C", "2i", 0.3644, 0.8513, 0.2906], ["C", "2i", 0.3613, 0.3138, 0.6193], ["C", "2i", 0.4062, 0.1527, 0.6401], ["C", "2i", 0.442, 0.1665, 0.9962], ["C", "2i", 0.4557, 0.5312, 0.3291], ["H", "2i", 0.091, 0.2541, 0.2483], ["H", "2i", 0.085, 0.0143, 0.8904], ["H", "2i", 0.401, 0.2986, 0.9944], ["N", "2i", 0.1588, 0.6663, 0.886], ["F", "2i", 0.0314, 0.2901, 0.8243], ["F", "2i", 0.1442, 0.3181, 0.5492], ["F", "2i", 0.2322, 0.0031, 0.5932], ["F", "2i", 0.3169, 1.0097, 0.2786], ["F", "2i", 0.4927, 0.6204, 0.6479]], "relaxed_in": "r²SCAN+rVV10", "starting_structure": "a measured one from the Crystallography Open Database"}, "ground_state": {"method": "r²SCAN+rVV10", "program": "our DFT code", "energy_above_hull_meV_per_atom": 364, "magnetic_order": "none"}, "notes_on_the_results": {"notes": ["What a shell has below the lowest energy that is counted, as in the 2s bands of N, O and F, is left out, so its count can be short. That limit may run through a band here, so the marks and centres of C 2p and H 1s may depend on it.", "The remaining notes are on the crystal's structure and ground state.", "Its volume ends 8% smaller than in the measured structure from which it began. The calculation leaves out thermal and zero-point expansion.", "In our tests on crystals of molecules, so narrow a gap in r²SCAN+rVV10 was typically 25 to 40% narrower than HSE06's, which may itself be too narrow."]}, "run_times": {"this_property": ["Our DFT code, r²SCAN+rVV10 single point with density of states (38 atoms, 60 k-points, 560-point k-mesh for the density of states): 1.9 min on 16 vCPUs (AMD EPYC)."]}}